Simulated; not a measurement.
{"formula": "C3H3AgN2", "space_group": "Pbca", "property": "relaxed structure and formation energy", "method": {"name": "r²SCAN+rVV10", "program": "dft", "known_error": "On molecular and organic crystals with hydrogen in our tests, none with a Hubbard U, it put 14 formation energies 0.1 eV per atom below their measured enthalpies, and made volumes 5% too small, on average. Its competing phases and elements may have used any of our builds. Put on one zero, their energies agreed within 0.13 meV per atom in nine of ten, but about one magnetic run in fifty ended in another state."}, "notes": ["The hull is built from a list of measured and predicted phases of these elements, in the same method. Most of those were relaxed by a learned potential and then loosely by DFT, which in a few left the potential's cell as it was.", "In our tests the cohesive energies of 22 transition metals missed by 0.4 eV per atom on average, and a compound carries its elements' errors in proportion.", "The formation energy leaves out zero-point energy, which matters with so much hydrogen.", "An organic compound can lie far above the hull and still keep, since its bonds change only over high barriers.", "The groups are judged by their atoms' distances, and leave out bonds to metals.", "A label such as C1 counts that element's sites, in the structure's order.", "The formation energy is relative to fcc Ag, graphite, N₂ molecules and H₂ molecules.", "Our list of phases has no other structure of this formula, so none was compared.", "The gap in r²SCAN+rVV10 is typically 20 to 30% too narrow, by our tests."], "caution": "Some of these results are doubtful; see the notes after them.", "structure": {"cell": {"a": 5.991, "b": 6.376, "c": 20.311}, "sites": [["Ag", "8c", 0.2185, 0.1746, 0.0036], ["C", "8c", 0.0218, 0.6239, 0.8076], ["C", "8c", 0.1435, 0.2213, 0.6551], ["C", "8c", 0.1894, 0.5762, 0.8527], ["N", "8c", 0.0771, 0.232, 0.5921], ["N", "8c", 0.1281, 0.6404, 0.9127], ["H", "8c", 0.0191, 0.5896, 0.7557], ["H", "8c", 0.1515, 0.0006, 0.8455], ["H", "8c", 0.1967, 0.7153, 0.1694]], "relaxed_in": "r²SCAN+rVV10", "before_relaxation": {"source": "a measured one from the Crystallography Open Database", "space_group": "Pbca", "cell": {"a": 6.408, "b": 6.499, "c": 19.948}, "sites": [["Ag", "8c", 0.2355, 0.1705, 0.0046], ["C", "8c", 0.0139, 0.6394, 0.8087], ["C", "8c", 0.1325, 0.2419, 0.6543], ["C", "8c", 0.1582, 0.5787, 0.8548], ["N", "8c", 0.08, 0.2448, 0.5908], ["N", "8c", 0.1035, 0.6402, 0.9152], ["H", "8c", 0.0149, 0.6164, 0.7627], ["H", "8c", 0.2217, 0.0042, 0.845], ["H", "8c", 0.2472, 0.6986, 0.1718]]}}, "values": {"formation_energy_eV_per_atom": 0.126, "energy_above_hull_meV_per_atom": 303, "cohesive_energy_eV_per_atom": 4.64, "band_gap_eV": 2.96, "gap_is_direct": true, "least_direct_gap_eV": 2.96, "density_g_per_cm3": 3.0, "volume_Å3_per_atom": 10.77, "magnetic_order": "none", "covalent_groups_of_non_metals_per_formula_unit": {"C3H3N2": 1}, "dimensions_of_bonding": 1, "is_polar": false, "nearest_neighbours_Å": {"C–H": 1.08, "C–N": 1.34, "Ag–N": 2.07}, "neighbours": {"Ag": "2 N at 2.07 Å (169° apart) and 4 Ag (2 at 3.15 and 2 at 3.21 Å)", "C1": "1 H at 1.08 Å and 2 C at 1.39 Å (C–C–C 105°)", "C2 and C3": "1 H at 1.08 Å, 1 N at 1.34 Å and 1 C at 1.39 Å (N–C–C 109 to 110°)", "N1 and N2": "1 C at 1.34 Å, 1 N at 1.36 Å (C–N–N 108°) and 1 Ag at 2.07 Å", "H1, H2 and H3": "1 C at 1.08 Å"}, "lowest_mixture_of_other_formulas": [{"formula": "C3H6N6", "space_group": "P2_1/c", "share_of_atoms": 0.417, "formation_energy_eV_per_atom": -0.23}, {"formula": "C", "share_of_atoms": 0.25}, {"formula": "NH3", "space_group": "P2_13", "share_of_atoms": 0.222, "formation_energy_eV_per_atom": -0.365, "structure_is_from": "the Materials Project"}, {"formula": "Ag", "share_of_atoms": 0.111}], "energy_above_that_mixture_meV_per_atom": 303}, "measured": ["The calculation began from the structure of COD 2217418 (doi:10.1107/S1600536807063490).", "Measured: volume 11.54 Å³/atom (293 K, diffraction)."], "notes_on_the_results": {"notes": ["DFT reaches this structure both by itself and after a learned potential has taken the relaxation's first steps. No distortion of lower symmetry was looked for, except any that an order of spins or orbitals brings, so the crystal may be unstable against one.", "Its volume ends 7% smaller and its cell's a ends 7% shorter than in the measured structure from which it began. The calculation leaves out thermal and zero-point expansion.", "The strongest bonds, judged by their lengths, form chains, and the shortest contact between those is H–H at 2.36 Å. Between atoms other than H it is Ag–Ag at 3.21 Å.", "No moments survive from a start with parallel spins.", "The band gap is direct, at Γ. The valence bands are as high at a point near k = (0.12, 0, 0), to within 0.01 eV. Here k is in the reciprocal axes of the conventional cell."]}, "run_times": {"relaxation_and_ground_state": ["The learned potential PET-MAD, first guess at the structure, which DFT may not use (72 atoms): 30 s on 4 vCPUs (AMD EPYC).", "r²SCAN+rVV10 single point, 2 runs (72 atoms, 12 k-points, spin-polarised): 15 to 17 s each on 16 vCPUs (AMD EPYC).", "r²SCAN+rVV10 relaxation, 5 runs (72 atoms): from 9 s (12 k-points, 2 steps) to 43 s (12 k-points, 13 steps) on 16 vCPUs (AMD EPYC), summing to 1.8 min.", "r²SCAN+rVV10 single point with band energies, 3 runs (72 atoms, 12 k-points): from 11 s (bands at 7 k-points) to 25 s (bands at 43 k-points) on 16 vCPUs (AMD EPYC), summing to 48 s.", "Together these used 52 vCPU-minutes."]}}